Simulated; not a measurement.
{"formula": "Ti4VPd", "space_group": "C2/m", "property": "vacancy", "of": {"defect": "Pd vacancy", "charge": 0}, "method": {"name": "r²SCAN supercell, relaxed in a fixed cell", "program": "dft", "known_error": "In 25 pure metals the vacancy's energy was 0.3 eV from the measured one on average and up to 1.1 eV off; no alloy or metallic compound was checked, and of magnetic compounds only two oxides, whose O vacancies were 0.3 and 0.9 eV too high."}, "notes": ["It is in an antiferromagnetic supercell of 48 atoms that repeats every 9.4 Å.", "In the compound the chemical potential of Pd is at most its element's, and wherever it is lower, the vacancy costs less by as much.", "The remaining notes are on the crystal's structure and ground state.", "r²SCAN can give a metal moments that are too large, or that the real one lacks, and can choose the wrong order."], "values": {"formation_energy_with_its_atom_put_in_its_element_eV": 2.88, "the_same_with_no_atom_moved_eV": 3.17, "element_as": "fcc Pd (space group Fm-3m, ferromagnetic in r²SCAN, unlike the real metal; the moments lower that metal by about 10 meV per Pd atom)", "change_of_net_moment_muB": 0.0}, "structure": {"cell": {"a": 10.392, "b": 3.142, "c": 6.213, "beta": 107.44}, "sites": [["Ti", "4i", 0.335, 0, 0.1657], ["Ti", "4i", 0.3367, 0, 0.6699], ["V", "2a", 0, 0, 0], ["Pd", "2c", 0, 0, 0.5]], "relaxed_in": "r²SCAN", "starting_structure": "a calculated one from the Alexandria database"}, "ground_state": {"method": "r²SCAN", "program": "dft", "energy_above_hull_meV_per_atom": 0, "magnetic_order": "antiferromagnetic"}, "notes_on_the_results": {"notes": ["Relaxing moves the nearest atoms: 8 Ti by 0.11 Å inwards; 2 V by 0.11 Å outwards; 2 Pd by 0.07 Å outwards.", "A learned potential (PET-OMat) gave DFT its first guess, and found no other low minimum by pushing the atoms around this vacancy."]}, "run_times": {"this_property": ["The learned potential PET-OMat, relaxations of a supercell with a vacancy (47 atoms, 1 defect position): 41 s on 16 vCPUs (AMD EPYC).", "r²SCAN relaxation in a fixed cell, 2 runs (3×3×3 k-mesh, spin-polarised): 3.3 min (48 atoms, 4 steps) and 3.5 min (47 atoms, 5 steps) on 16 vCPUs (Intel Xeon).", "r²SCAN single point, 4 runs (spin-polarised): from 20 s (12 atoms, 108 k-points) to 9.2 min (47 atoms, 210 k-points) on 16 vCPUs, summing to 15 min.", "Together these used 6.1 vCPU-hours.", "Its runs, timed or not, include those on the perfect crystal, but not any shared ones behind its element's energy."]}}